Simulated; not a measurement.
{"formula": "Li3BiMg2O6", "space_group": "C2/m", "property": "spin–orbit splittings at the band edges", "method": {"name": "r²SCAN with spin–orbit coupling", "program": "dft", "known_error": "In our tests on 11 semiconductors with no atom heavier than tellurium, r²SCAN's split-off energies were typically 5% under the measured ones (in Carrier and Wei, arXiv:cond-mat/0403409), while its gaps are usually too narrow, and its spin splittings have had only one test against measurement (Sakano et al., arXiv:1205.3005)."}, "notes": ["The bands, and so the gap, were made self-consistent with spin–orbit coupling, with no atom moved.", "The crystal has an inversion, which with time reversal keeps every level twofold, so no band's spins are split.", "Coordinates of k are in the reciprocal axes of the conventional cell.", "The remaining notes are on the crystal's structure and ground state.", "The gap in r²SCAN is typically 20 to 30% too narrow, by our tests."], "values": {"r²SCAN_gap_without_the_coupling_eV": 2.78, "r²SCAN_gap_with_the_coupling_eV": 2.81, "valence_top_at": "zone-boundary point k = (0, 1, 0)", "conduction_bottom_at": "Γ", "valence_spin_splitting_meV": 0, "valence_spin_splitting_coefficient_α_eV_Å": 0, "conduction_spin_splitting_meV": 0, "conduction_spin_splitting_coefficient_α_eV_Å": 0}, "structure": {"cell": {"a": 5.286, "b": 9.17, "c": 5.218, "beta": 109.47}, "sites": [["Li", "2a", 0, 0, 0], ["Li", "4g", 0, 0.3242, 0], ["Bi", "2d", 0, 0.5, 0.5], ["Mg", "4h", 0, 0.1664, 0.5], ["O", "4i", 0.2444, 0, 0.7321], ["O", "8j", 0.2433, 0.3336, 0.7347]], "relaxed_in": "r²SCAN", "starting_structure": "a calculated one from the Open Quantum Materials Database"}, "ground_state": {"method": "r²SCAN", "program": "dft", "energy_above_hull_meV_per_atom": 0, "magnetic_order": "none"}, "notes_on_the_results": {"notes": ["Without the coupling, neither edge is a threefold level that lies clear of the other bands, so no split-off energy is given."]}, "run_times": {"this_property": ["r²SCAN+SOC single point with band energies (12 atoms, 100 k-points, with a search for the band edges over many further k-points): 6 s on 16 vCPUs (AMD EPYC)."]}}